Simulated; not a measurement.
{"formula": "SrCaCu2O4", "space_group": "I4/mmm", "property": "band gap and magnetic moments under pressure", "method": {"name": "r²SCAN, from cells of slightly less and more volume with the shape and atoms relaxed, at 0 K", "program": "dft", "known_error": "In our tests of r²SCAN on nine mostly stiff crystals without moments, the gap's dE/d ln V was on average 1.0 eV from the measured one and its dE/dP 7 meV per GPa, though a soft crystal's error per GPa can be many times that, and those tests say nothing of a magnet's slopes."}, "notes": ["The remaining notes are on the crystal's structure and ground state.", "r²SCAN can choose the wrong magnetic order, or give one to a crystal that really has none."], "caution": "Some of these results are doubtful; see the notes after them.", "structure": {"cell": {"a": 5.484, "c": 6.623}, "sites": [["Sr", "2a", 0, 0, 0], ["Ca", "2b", 0, 0, 0.5], ["Cu", "4d", 0, 0.5, 0.25], ["O", "8f", 0.25, 0.25, 0.25]], "relaxed_in": "r²SCAN", "starting_structure": "a calculated one from the Alexandria database"}, "values": {"gap_slope_with_pressure_meV_per_GPa": -0.4, "gap_slope_with_log_volume_eV": 0.04, "least_direct_gap_slope_with_log_volume_eV": -0.81, "log_moment_slope_with_log_volume": 0.21, "hydrostatic_bulk_modulus_GPa": 122}, "ground_state": {"method": "r²SCAN", "program": "dft", "energy_above_hull_meV_per_atom": 26, "band_gap_eV": 0.16, "magnetic_order": "antiferromagnetic"}, "notes_on_the_results": {"notes": ["With 1% less and more volume (steps of 0.01 in ln V), and the shape and atoms relaxed, in the same magnetic order, the pressure changes by +1.24 and −1.19 GPa, which is a bulk modulus of 122 GPa. Each 1% of volume changes a by 0.23% and c by 0.55%.", "The r²SCAN gap changes by −1 meV when squeezed and by 0 meV when stretched, so dE/d ln V is 0.04 eV and dE/dP is −0.4 meV per GPa.", "The least direct gap changes by +8 meV when squeezed and by −8 meV when stretched, so its dE/d ln V is −0.81 eV and its dE/dP is 6.7 meV per GPa.", "The integral of the spin density's size, which is 0.16 μB per atom, changes by −0.21% when squeezed and by +0.20% when stretched, so d ln m/d ln V is 0.21.", "A slope of under 1 eV in the volume is within the method's error, so even its sign is unsure.", "The remaining notes are on the crystal's structure and ground state.", "Without a U, the gap in r²SCAN of a compound with moments on an open d shell can be several times too narrow."]}, "run_times": {"this_property": ["r²SCAN relaxation in a fixed cell, 5 runs (8 atoms, 384 k-points, spin-polarised, 1 step): 7 to 10 s each on 16 vCPUs (AMD EPYC), summing to 42 s.", "r²SCAN single point with band energies, 2 runs (8 atoms, 384 k-points, bands at 116 k-points, spin-polarised): 12 to 15 s each on 16 vCPUs (AMD EPYC).", "Together these used 18 vCPU-minutes."]}}